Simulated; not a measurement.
{"formula": "BaP10", "space_group": "Cmc2_1", "property": "dielectric response", "method": {"name": "r²SCAN perturbation theory, at 0 K", "program": "dft", "known_error": "In our tests against measurements, in r²SCAN, electronic permittivities of main-group and closed-shell compounds were typically 4% too high (65 crystals), and static ones under 20 were 4% off (85, mostly measured at room temperature)."}, "notes": ["In our tests on crystals that have gaps under 1.5 eV and no Pb or Bi, the electronic permittivity was up to 40% off.", "The indices and the reflectance, at normal incidence, hold well below the gap and above the vibrations, and the polarisability is by Clausius and Mossotti's relation. A single permittivity is a mean over directions, and the single index and the reflectance follow from the mean electronic permittivity. The principal indices are listed lowest first, and the birefringence is their spread.", "Tensors have x along a and y in the plane of a and b, and a Born tensor is that of the atom at its site's listed position, with a row for each direction of the field. An element's sites are numbered in the structure's order.", "The listed frequencies are harmonic, at Γ and transverse, with each degenerate set given once. Stability away from Γ wasn't calculated.", "The static permittivity is for a cell that keeps its shape, so it leaves out any part from a piezoelectric strain.", "The remaining notes are on the crystal's structure and ground state.", "The gap in r²SCAN is typically 20 to 30% too narrow, by our tests."], "caution": "Some of these results are doubtful; see the notes after them.", "values": {"static_permittivity": 12.6, "electronic_permittivity": 8.72, "ionic_permittivity": 3.9, "refractive_index": 2.95, "principal_refractive_indices": [2.636, 3.087, 3.11], "birefringence": 0.475, "reflectance_below_the_gap": 0.244, "electronic_polarisability_Å3_per_formula_unit": 43.4, "static_permittivity_tensor": [[14.3, 0, 0], [0, 10.1, 0], [0, 0, 13.5]], "electronic_permittivity_tensor": [[9.53, 0, 0], [0, 6.95, 0], [0, 0, 9.67]], "born_charges_e": [{"site": "Ba", "mean": 3.07, "tensor": [[2.83, 0, 0], [0, 3.66, -0.07], [0, -0.2, 2.72]]}, {"site": "P1", "mean": 0.25, "tensor": [[0.58, 0, 0], [0, -0.56, 0.42], [0, 0.44, 0.72]]}, {"site": "P2", "mean": 0.13, "tensor": [[0.5, 0, 0], [0, -0.27, -0.39], [0, -0.9, 0.17]]}, {"site": "P3", "mean": -1.13, "tensor": [[-1.52, 0, 0], [0, -0.36, -0.14], [0, -0.27, -1.52]]}, {"site": "P4", "mean": -1.14, "tensor": [[-1.91, 0, 0], [0, -0.58, 0.03], [0, -0.04, -0.95]]}, {"site": "P5", "mean": 0.26, "tensor": [[0.63, 0, 0], [0, -0.38, -0.28], [0, -0.26, 0.52]]}, {"site": "P6", "mean": 0.06, "tensor": [[0.45, 0, 0], [0, 0.09, -0.04], [0, -0.21, -0.37]]}, {"site": "P7", "mean": -0.35, "tensor": [[-0.35, -0.25, 0.22], [-0.01, -0.28, -0.08], [0.28, 0.19, -0.43]]}, {"site": "P8", "mean": -0.39, "tensor": [[-0.43, 0.17, 0.04], [0.26, -0.52, 0.12], [-0.01, 0.06, -0.22]]}], "infrared_active_frequencies_cm-1": [48, 57, 60, 62, 84, 88, 97, 98, 109, 120, 135, 136, 152, 159, 162, 177, 178, 182, 202, 219, 236, 247, 263, 292, 295, 298, 301, 380, 380, 382, 399, 399, 403, 403, 405, 417, 419, 419, 424, 430, 434, 447, 451, 454, 458, 461, 471, 478, 482, 484], "permittivity_that_each_adds": [0.17, 1.19, 0.16, 0.9, 0.09, 0.02, 0.08, 0.72, 0.02, 0.0, 0.05, 0.01, 0.0, 0.13, 0.02, 0.14, 0.0, 0.0, 0.01, 0.01, 0.01, 0.05, 0.0, 0.0, 0.0, 0.0, 0.0, 0.0, 0.0, 0.0, 0.02, 0.0, 0.0, 0.0, 0.0, 0.03, 0.0, 0.0, 0.02, 0.01, 0.0, 0.0, 0.0, 0.0, 0.0, 0.0, 0.0, 0.0, 0.0, 0.0], "other_optical_frequencies_cm-1": [43, 69, 119, 127, 141, 185, 251, 265, 382, 397, 417, 433, 452], "highest_polar_longitudinal_frequency_cm-1": 484}, "structure": {"cell": {"a": 6.485, "b": 12.864, "c": 12.119}, "sites": [["Ba", "4a", 0, 0.1868, 0], ["P", "4a", 0, 0.0682, 0.4482], ["P", "4a", 0, 0.0907, 0.726], ["P", "4a", 0, 0.1879, 0.5779], ["P", "4a", 0, 0.3901, 0.4005], ["P", "4a", 0, 0.4087, 0.2234], ["P", "4a", 0, 0.4471, 0.9404], ["P", "8b", 0.2453, 0.3746, 0.8409], ["P", "8b", 0.2496, 0.0228, 0.1906]], "relaxed_in": "r²SCAN", "starting_structure": "a calculated one from the Materials Project"}, "ground_state": {"method": "r²SCAN", "program": "dft", "energy_above_hull_meV_per_atom": 0, "magnetic_order": "none"}, "notes_on_the_results": {"notes": ["The k-mesh may be coarse for the vibrations. It wasn't refined further, since a small error in their forces would change the static permittivity by under 4%.", "Of the 3.90 that the ions add to the mean permittivity, 1.19 comes from the vibration at 57 cm⁻¹ (kinetic energy 68% Ba and 32% P), 0.90 from that at 62 cm⁻¹ (53% P and 47% Ba) and 0.72 from that at 98 cm⁻¹ (62% Ba and 38% P). The lowest vibration that adds 0.1 or more is at 48 cm⁻¹ (57% Ba and 43% P), and adds 0.17. The polar vibrations' mean frequency, weighted by what each adds and taken over inverse squares, is 68 cm⁻¹.", "The lowest optical vibration's kinetic energy is 86% Ba and 14% P, and the highest one's 100% P."]}, "run_times": {"this_property": ["r²SCAN DFPT Γ-point phonons, permittivity and Born charges with their ground state (22 atoms, 48 k-points, further k-points of its own for the field's response): 2.4 min on 16 vCPUs (AMD EPYC)."]}}